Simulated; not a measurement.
{"formula": "Ba2IrSnN", "space_group": "P4/mmm", "property": "Mössbauer parameters", "of": {"nucleus": "119Sn"}, "method": {"name": "r²SCAN+rVV10", "program": "dft", "known_error": "In our tests its isomer shifts missed 27 measured ones by 0.12 mm/s on average, and its splittings were typically a quarter off, and too large for tin(II)."}, "notes": ["The parameters are for atoms at rest. Velocities are for the γ ray of 23.87 keV. The splitting has the sign of eQVzz, for the excited level's tabulated quadrupole moment Q of −132 mb (Stone, IAEA, INDC(NDS)-0833, 2021).", "The isomer shift is against CaSnO₃ or SnO₂, from the density at the nucleus by a straight line that is fitted to the measured shifts of 27 sites. How well it ranks similar crystals hasn't been tested.", "Spin–orbit coupling is left out, which can move the gradients at and beside Ir and Sn. In our tests it moved some heavy elements' by next to nothing, and Bi's in Bi₂Se₃ by over half."], "structure": {"cell": {"a": 6.019, "c": 3.725}, "sites": [["Ba", "2e", 0, 0.5, 0.5], ["Ir", "1a", 0, 0, 0], ["Sn", "1c", 0.5, 0.5, 0], ["N", "1b", 0, 0, 0.5]], "relaxed_in": "r²SCAN+rVV10", "starting_structure": "a calculated one from the Alexandria database"}, "values": {"sites": {"Sn": {"isomer_shift_mm_per_s": 2.35, "quadrupole_splitting_mm_per_s": -1.4, "Vzz_1e21_V_per_m2": 16.9, "asymmetry": 0, "Vzz_axis": "along c (towards a neighbouring Sn)"}}}, "ground_state": {"method": "r²SCAN+rVV10", "program": "dft", "energy_above_hull_meV_per_atom": 145, "magnetic_order": "none"}, "notes_on_the_results": {"notes": ["By Löwdin's projections, Sn's valence shell holds 1.43 s and 2.71 p electrons, of which the p orbital along the axis of Vzz holds 0.78 electrons, and the two across it 0.96 each on average. These counts move charge from anions to cations, so they compare only between sites with like neighbours, and to about 0.03 electron. In our tests an imbalance of under 0.2 electron followed the gradient poorly. In a few test crystals an s electron was worth about +3.6 mm/s of shift, and a p electron −0.4."]}, "run_times": {"this_property": ["r²SCAN+rVV10 single point with electric field gradients (5 atoms, 2,940 k-points): 18 s on 16 vCPUs (Intel Xeon).", "r²SCAN+rVV10 single point with electric field gradients (5 atoms, 1,408 k-points): 32 s on 4 vCPUs (Intel Xeon).", "r²SCAN+rVV10 single point (5 atoms, 648 k-points): 24 s on 4 vCPUs (Intel Xeon).", "Together these used 8.5 vCPU-minutes."]}}